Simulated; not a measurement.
{"formula": "Cd2CoNpO6", "space_group": "P2_1/c", "property": "relaxed structure and formation energy", "method": {"name": "r²SCAN+U (U = 2.3 eV on Co and 1 eV on Np)", "program": "dft", "known_error": "On 18 oxides and halides of Np and Pu in our tests, each left out of the fit of its elements' energies, it missed measured formation enthalpies by 0.04 eV per atom on average, but, partly against estimated enthalpies, it put some halides 0.05 to 0.27 too low."}, "notes": ["A learned potential took the relaxation's first steps, and DFT finished it. No distortion of lower symmetry was looked for, except any that an order of spins or orbitals brings, so the crystal may be unstable against one.", "The values with spin–orbit coupling rest on a further run, with no atom moved and the spins started along c. All the others leave it out.", "The hull is built from a list of measured and predicted phases of these elements, in the same method. Most of those were relaxed by a learned potential and then loosely by DFT, which in a few left the potential's cell as it was.", "The energies of the metals with a U, and of O₂, F₂ and Cl₂, each have a shift that is fitted to measured formation enthalpies.", "A label such as O1 counts that element's sites, in the structure's order.", "The formation energy is relative to hcp Cd, Co's fitted energy, Np's fitted energy and O₂'s fitted energy.", "Our list of phases has no other structure of this formula, so none was compared.", "The moments on neptunium are the spins alone, without the orbital moment, which opposes the spin and is usually as large or larger. The real moments on neptunium, and their order, may be quite different, or they may vanish.", "Neptunium has no stable isotope, so this crystal is radioactive.", "The formation energy isn't corrected for spin–orbit coupling.", "In our tests on oxides, the gap in r²SCAN with a U missed measured ones by 0.5 eV on average, and was about as often too wide as too narrow.", "r²SCAN+U can choose the wrong magnetic order, or give one to a crystal that really has none."], "caution": "Some of these results are doubtful; see the notes after them.", "structure": {"cell": {"a": 5.455, "b": 5.64, "c": 9.701, "beta": 124.26}, "sites": [["Cd", "4e", 0.2599, 0.0503, 0.7482], ["Co", "2a", 0, 0, 0], ["Np", "2d", 0.5, 0, 0.5], ["O", "4e", 0.1389, 0.0546, 0.2508], ["O", "4e", 0.2473, 0.6944, 0.0567], ["O", "4e", 0.3767, 0.1972, 0.0647]], "relaxed_in": "r²SCAN+U (U = 2.3 eV on Co and 1 eV on Np)", "before_relaxation": {"source": "a calculated one from the Alexandria database", "space_group": "P2_1/c", "cell": {"a": 5.527, "b": 5.696, "c": 9.784, "beta": 124.33}, "sites": [["Cd", "4e", 0.26, 0.0484, 0.7492], ["Co", "2a", 0, 0, 0], ["Np", "2d", 0.5, 0, 0.5], ["O", "4e", 0.1407, 0.0517, 0.2507], ["O", "4e", 0.2495, 0.6956, 0.0556], ["O", "4e", 0.3738, 0.1979, 0.0623]]}}, "values": {"formation_energy_eV_per_atom": -1.966, "energy_above_hull_meV_per_atom": 28, "band_gap_eV": 1.91, "gap_is_direct": false, "least_direct_gap_eV": 2.17, "density_g_per_cm3": 8.3, "volume_Å3_per_atom": 12.33, "magnetic_order": "ferromagnetic", "kind_of_order_is_decided_in_this_method": true, "net_moment_μB_per_formula_unit": 4.0, "band_gap_with_spin_orbit_eV": 1.82, "dimensions_of_bonding": 3, "is_polar": false, "nearest_neighbours_Å": {"Co–O": 2.06, "Np–O": 2.06, "Cd–O": 2.26}, "neighbours": {"Cd": "8 O (4 at 2.26 to 2.33 and 4 at 2.62 to 2.88 Å) [1 more O at 3.33 Å]", "Co": "6 O (2 at 2.06, 2 at 2.10 and 2 at 2.12 Å) [CoO₆ octahedron, angles 86 to 94°]", "Np": "6 O (4 at 2.06 and 2 at 2.11 Å) [NpO₆ octahedron]", "O1": "1 Np at 2.11 Å, 1 Co at 2.12 Å and 2 Cd at 2.26 and 2.33 Å", "O2": "1 Co at 2.06 Å, 1 Np at 2.06 Å and 3 Cd (1 at 2.28, 1 at 2.67 and 1 at 2.80 Å)", "O3": "1 Np at 2.06 Å, 1 Co at 2.10 Å and 3 Cd (1 at 2.26, 1 at 2.62 and 1 at 2.88 Å)"}, "shortest_distances_of_other_pairs_Å": {"Cd–Co": 3.22, "Cd–Np": 3.24, "Cd–Cd": 3.84, "Co–Np": 3.92}, "lowest_mixture_of_other_formulas": [{"formula": "Cd3NpO6", "space_group": "P2_1/c", "share_of_atoms": 0.667, "formation_energy_eV_per_atom": -1.984, "structure_is_by_analogy": true}, {"formula": "Co3O4", "space_group": "Fd-3m", "share_of_atoms": 0.233, "formation_energy_eV_per_atom": -1.309, "structure_is_from": "the Materials Project"}, {"formula": "NpO2", "space_group": "Fm-3m", "share_of_atoms": 0.1, "formation_energy_eV_per_atom": -3.662, "structure_is_from": "the Materials Project"}], "energy_above_that_mixture_meV_per_atom": 28}, "notes_on_the_results": {"notes": ["Through its 8 O, Cd shares faces with 1 Co and 1 Np, edges with 4 Cd, 2 Co and 2 Np, and corners with 6 Cd, 1 Co and 1 Np. Through its 6 O, Co shares faces with 2 Cd, edges with 4 Cd, and corners with 2 Cd and 6 Np. Through its 6 O, Np shares faces with 2 Cd, edges with 4 Cd, and corners with 2 Cd and 6 Co.", "Occupations of the d and f shells' natural orbitals, out of 1 for each spin, with U = 2.3 eV on Co and 1 eV on Np: Co, majority 1.00 × 3, 0.98, 0.97 and minority 0.99 × 2, 0.13, 0.12, 0.04; Np, majority 1.00, 0.40 × 2, 0.36, 0.15, 0.14, 0.13 and minority 0.26, 0.24, 0.23, 0.14, 0.12, 0.11, 0.00. These 5f orbitals are found without spin–orbit coupling, which would mix them, so the real states are combinations of them.", "The electrons with a U may settle in several states, and this is the lowest that a search found in this cell.", "The band gap runs from the top of the valence bands at Γ in the minority spin to the bottom of the conduction bands at the zone-boundary point k = (0, 0.5, 0.5) in the other. The least direct gap within one spin lies at Γ. Here k is in the reciprocal axes of the conventional cell."]}, "run_times": {"relaxation_and_ground_state": ["The learned potential PET-OMat, first guess at the structure, which DFT may not use (20 atoms): 9 s on 4 vCPUs (AMD EPYC).", "r²SCAN+U single point, 12 runs (20 atoms): from 36 s (36 k-points, light settings) to 4.5 min (36 k-points, spin-polarised) on 4 vCPUs (Intel Xeon), summing to 23 min.", "r²SCAN+U single point, 19 runs (spin-polarised): from 23 s (20 atoms, 36 k-points, light settings) to 7.8 min (40 atoms, 105 k-points) on 16 vCPUs, summing to 31 min.", "r²SCAN+U search for the lowest filling of the orbitals, 2 runs (20 atoms, 12 k-points, spin-polarised, light settings): 54 s to 13 min each on 4 vCPUs (Intel Xeon).", "r²SCAN+U relaxation, 3 runs (20 atoms, 36 k-points): from 91 s (9 steps) to 4.4 min (spin-polarised, 7 steps) on 16 vCPUs (Intel Xeon), summing to 8.1 min.", "r²SCAN+U single point with band energies, 3 runs (20 atoms, spin-polarised): from 26 s (24 k-points, bands at 14 k-points) to 1.9 min (150 k-points, bands at 93 k-points) on 16 vCPUs (Intel Xeon), summing to 3.0 min.", "r²SCAN+U+SOC single point with band energies (20 atoms, 24 k-points, bands at 14 k-points): 5.5 min on 16 vCPUs (Intel Xeon).", "Together these used 15 vCPU-hours."]}}